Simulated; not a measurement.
{"formula": "Mg2MnO4", "space_group": "Cmmm", "property": "lattice thermal conductivity", "of": {"temperature_K": 600}, "method": {"name": "the phonons' Boltzmann equation with three-phonon, four-phonon and isotope scattering but none by spins, and wave-like tunnelling between branches, on forces from r²SCAN+U", "program": "The DFT code, phono3py 4.13 and FourPhonon 1.3, with our own scripts for the force constants", "known_error": "In our test of r²SCAN near 300 K on 44 crystals that are bonded in three dimensions, it lay typically 13% above single crystals' measured values and 50% above polycrystals', and one in ten was off by a factor of 2. None of those was a metal or a magnet, or held hydrogen."}, "notes": ["The conductivity is a mean over directions, for the perfect lattice as it is at 0 K, whether or not that survives to this temperature.", "The force constants were fitted to the forces in 72 randomly displaced supercells, with Born charges found by perturbation theory with PBEsol+U, on the crystal as relaxed in that, with a U of 3.9 eV on Mn.", "The forces are those of the antiferromagnetic state that was calculated, at 0 K. Heat that the spins carry is left out, and so is their scattering of phonons. That scattering would lower the lattice's part, above all where the spins are disordered. In our test at 300 K, MnF₂, MnO and MnTe, and NiO and Fe₂O₃ with a U, came out at 0.7 to 1.4 times their measured conductivities, but Cr₂O₃ at 3.4 times.", "The strongest bonds set the cubic forces' share, which says little of a loosely held atom.", "The carriers' medians are weighted by the heat that each mode carries, and that of the free path needn't be the product of the other two. These medians follow whichever modes still carry the heat, so more scattering can raise them.", "The carriers' speed along a direction is only its part that way, and the figures that name no direction are of the mean.", "Branches are counted from the lowest at each wavevector.", "The phonons' mesh has 1,530 wavevectors, and a listed mode's share of the heat is that of all its equivalent wavevectors together. The modes nearest Γ also stand for the longer waves that the mesh misses, so their shares, and those of the lowest frequencies, depend on the mesh.", "Tunnelling between branches is in the conductivity, and is left out of the shares of the heat and of the medians.", "The crystal is taken as perfectly ordered, and any mixing of its elements on one kind of site, as in a solid solution, would usually lower the conductivity, and greatly if their masses differ widely.", "An element's sites are numbered in the order in which the structure lists them.", "The heat capacity and the diffusivity too are the vibrations' alone.", "Wavevectors q are in the reciprocal axes of the conventional cell. After ≡ comes the shortest equivalent one.", "The remaining notes are on the crystal's structure and ground state.", "In our tests on oxides, the gap in r²SCAN with a U missed measured ones by 0.5 eV on average, and was about as often too wide as too narrow.", "r²SCAN+U can choose the wrong magnetic order, or give one to a crystal that really has none."], "structure": {"cell": {"a": 5.943, "b": 8.339, "c": 2.906}, "sites": [["Mg", "4e", 0.25, 0.25, 0], ["Mn", "2c", 0.5, 0, 0.5], ["O", "4g", 0.289, 0, 0], ["O", "4j", 0, 0.2723, 0.5]], "relaxed_in": "r²SCAN+U (U = 1.7 eV on Mn)", "starting_structure": "a calculated one from the Alexandria database"}, "values": {"conductivity_W_per_m_K": 10, "conductivity_by_axis_W_per_m_K": {"a": 7.0, "b": 6.2, "c": 18}, "isotopically_pure_conductivity_W_per_m_K": 10, "conductivity_in_100_nm_grains_W_per_m_K": 8.3, "conductivity_by_axis_within_one_100_nm_grain_W_per_m_K": {"a": 5.4, "b": 4.9, "c": 15}, "frequency_below_which_heat_is_carried_in_100_nm_grains_cm-1": {"50%": 188, "90%": 429}, "percent_of_heat_by_the_lowest_three_branches_in_100_nm_grains": 60, "lattice_thermal_diffusivity_mm2_per_s": 2.8, "isochoric_heat_capacity_MJ_per_m3_K": 3.67, "heat_carriers": {"median_free_path_nm": 10, "median_speed_km_per_s": 4.6, "median_lifetime_ps": 2.1, "percent_of_heat_capacity_that_carries_half_the_heat": 2.6}, "heat_carriers_along_the_best_direction": {"median_speed_km_per_s": 4.1, "median_lifetime_ps": 1.9, "percent_of_heat_capacity_that_carries_half_the_heat": 2.4}, "heat_carriers_along_the_worst_direction": {"median_speed_km_per_s": 3.4, "median_lifetime_ps": 3.0, "percent_of_heat_capacity_that_carries_half_the_heat": 0.54}, "frequency_below_which_heat_is_carried_cm-1": {"50%": 153, "90%": 382}, "percent_of_heat_by_frequency_cm-1": {"0 to 100": 31, "100 to 200": 30, "200 to 300": 20, "300 to 400": 9, "400 to 500": 4, "500 to 600": 3, "over 600": 2}, "percent_of_heat_by_branch": {"1": 16, "2": 28, "3": 23, "4": 10, "5": 5, "6": 4, "7 to 21": 15}, "modes_that_carry_the_most_heat": [{"branch": 3, "at": "q = (0, 0, 1/17)", "equivalent_wavevectors": 2, "frequency_cm-1": 68, "speed_km_per_s": 9.8, "lifetime_ps": 21, "percent_of_heat": 2.8}, {"branch": 3, "at": "q = (1/9, 0, 0)", "equivalent_wavevectors": 2, "frequency_cm-1": 47, "speed_km_per_s": 7.2, "lifetime_ps": 32, "percent_of_heat": 2.0}, {"branch": 3, "at": "q = (0, 1/5, 1/17)", "equivalent_wavevectors": 4, "frequency_cm-1": 91, "speed_km_per_s": 8.7, "lifetime_ps": 9.3, "percent_of_heat": 1.8}, {"branch": 2, "at": "q = (0, 0, 1/17)", "equivalent_wavevectors": 2, "frequency_cm-1": 35, "speed_km_per_s": 5.2, "lifetime_ps": 45, "percent_of_heat": 1.6}, {"branch": 2, "at": "q = (1/9, 1/5, 1/17)", "equivalent_wavevectors": 8, "frequency_cm-1": 67, "speed_km_per_s": 5.4, "lifetime_ps": 11, "percent_of_heat": 1.5}, {"branch": 2, "at": "q = (1/9, 0, 0)", "equivalent_wavevectors": 2, "frequency_cm-1": 30, "speed_km_per_s": 4.8, "lifetime_ps": 50, "percent_of_heat": 1.4}, {"branch": 2, "at": "q = (1/9, 0, 1/17)", "equivalent_wavevectors": 4, "frequency_cm-1": 50, "speed_km_per_s": 5.3, "lifetime_ps": 21, "percent_of_heat": 1.4}, {"branch": 2, "at": "q = (0, 1/5, 0)", "equivalent_wavevectors": 2, "frequency_cm-1": 41, "speed_km_per_s": 5.0, "lifetime_ps": 30, "percent_of_heat": 1.3}], "heat_capacity_weighted_anharmonic_linewidth_percent_of_frequency": 2.2, "cubic_forces_at_classical_thermal_displacements_percent_of_harmonic": 19, "four_phonon_percent_of_heat_carrying_phonons_scattering": 9, "tunnelling_percent_of_conductivity": 5}, "ground_state": {"method": "r²SCAN+U", "program": "dft", "energy_above_hull_meV_per_atom": 9, "magnetic_order": "antiferromagnetic"}, "notes_on_the_results": {"notes": ["The conductivity would be 11% higher without four-phonon scattering, and unchanged in the relaxation-time approximation.", "Our own correction for the longest sound waves, which phono3py's mesh samples poorly, gives 8% of the conductivity.", "The grains' walls are taken to scatter every phonon. The conductivity in grains includes 0.50 W/(m K) of tunnelling, which was calculated again with the walls' scattering added to the modes' widths. The values by axis within one grain include tunnelling.", "Tunnelling isn't calculated again for the mean values without four-phonon scattering and with one isotope of each element, but is held at 0.50 W/(m K).", "By the fitted force constants, the lowest optical mode at Γ is 182 cm⁻¹, with 69% of its kinetic energy on Mg and 22% on Mn; and the lowest mode of the waves that double the cell, at the zone-boundary point q = (1, 0, 0) ≡ (0, 1, 0), is 83 cm⁻¹, with 70% of its kinetic energy on Mg and 30% on O (22% on O2). A mode can be low because its atoms are heavy, so these shares needn't show which atom is held most loosely.", "A separate calculation of its harmonic spectrum, by frozen waves, found no imaginary mode at its own wavevectors.", "The remaining notes are on the crystal's structure and ground state.", "The crystal lies 9 meV per atom above another structure of this formula, one built by analogy with a form of Mg₂TiO₄, in space group P4_122."]}, "run_times": {"this_property": ["Drawing of randomly displaced supercells: 2 s on 4 vCPUs (AMD EPYC).", "r²SCAN+U single point, 76 runs (spin-polarised): from 9 s (56 atoms, 5 k-points) to 30 s (70 atoms, 10 k-points) on 16 vCPUs (AMD EPYC), summing to 19 min.", "PBEsol+U single point, 2 runs (14 atoms, spin-polarised): 7 s (60 k-points) and 15 s (270 k-points) on 4 vCPUs (AMD EPYC).", "PBEsol+U relaxation (14 atoms, 60 k-points, spin-polarised, 5 steps): 12 s on 4 vCPUs (AMD EPYC).", "PBEsol+U single point with band energies, 2 runs (14 atoms, 270 k-points, spin-polarised): 9 s (bands at 58 k-points) and 11 s (bands at 102 k-points) on 16 vCPUs (AMD EPYC).", "PBEsol+U single point with band energies, 2 runs (14 atoms, 270 k-points, spin-polarised): 16 s (bands at 11 k-points) and 18 s (bands at 21 k-points) on 4 vCPUs (AMD EPYC).", "PBEsol+U DFPT permittivity and Born charges with their ground state (14 atoms, 120 k-points, further k-points of its own for the field's response, spin-polarised): 25 s on 16 vCPUs (AMD EPYC).", "phono3py and FourPhonon, phonon Boltzmann transport with three-phonon scattering and randomly sampled four-phonon processes, after a fit of force constants to given forces (7 atoms, 1,530 three-phonon q-points): 4.1 min on 16 vCPUs (AMD EPYC).", "Together these used 6.5 vCPU-hours."]}}